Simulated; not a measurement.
{"formula": "Al5C3N", "space_group": "P6_3/mmc", "property": "vacancy", "of": {"defect": "Al vacancy", "site": ["Al", "4f", "1/3", "2/3", 0.0479], "charge": 0}, "method": {"name": "r²SCAN supercell, relaxed in a fixed cell", "program": "dft", "known_error": "In 25 pure metals the vacancy's energy was 0.3 eV from the measured one on average and up to 1.1 eV off, and five vacancies other than O's in compounds with a gap were 0.2 to 1.1 eV too low; no alloy or metallic compound was checked, and of magnetic compounds only two oxides, whose O vacancies were 0.3 and 0.9 eV too high."}, "notes": ["It is in a supercell of 126 atoms that repeats every 8.8 Å.", "In the compound the chemical potential of Al is at most its element's, and wherever it is lower, the vacancy costs less by as much.", "This functional tends to spread holes that may really be localised, with a distortion and a deep level, and no starting structure was made to localise a single one.", "Only the neutral defect was calculated, though in a crystal with a gap a charged one may cost less.", "An element's sites are numbered in the order in which the structure lists them.", "The remaining notes are on the crystal's structure and ground state.", "A measured crystal that otherwise matches it is reported with a distortion to a lower symmetry, which the calculated one lacks.", "The gap in r²SCAN is typically 20 to 30% too narrow, by our tests."], "values": {"formation_energy_with_its_atom_put_in_its_element_eV": 4.55, "the_same_with_no_atom_moved_eV": 6.27, "element_as": "fcc Al (space group Fm-3m)", "change_of_net_moment_muB": null}, "structure": {"cell": {"a": 3.328, "c": 20.806}, "sites": [["Al", "2c", "1/3", "2/3", 0.25], ["Al", "4e", 0, 0, 0.1541], ["Al", "4f", "1/3", "2/3", 0.0479], ["C", "2a", 0, 0, 0], ["C", "4f", "1/3", "2/3", 0.14], ["N", "2b", 0, 0, 0.25]], "relaxed_in": "r²SCAN", "starting_structure": "a measured one from the Crystallography Open Database"}, "ground_state": {"method": "r²SCAN", "program": "dft", "energy_above_hull_meV_per_atom": 47, "magnetic_order": "none"}, "notes_on_the_results": {"notes": ["Of the sites that DFT relaxed, the cheapest is Al3.", "Relaxing moves the nearest atoms: 4 C by 0.15 Å outwards on average.", "It has a moment of 1.35 μB. This cell's electrons don't divide between the spins in whole numbers, as a lone defect's would, so its moment is unsure. The crystal's gap in r²SCAN is 1.84 eV, and the vacancy leaves 1.0 empty states in it, about 1.0 eV above the valence band, and 2.0 holes in the valence band or near it. Electrons or holes crowd the band of so small a cell, and an estimate of that, 0.27 eV, has been taken off the energy. Even so, the vacancy's energy can lie 0.5 eV from a lone one's.", "A learned potential (PET-OMat) gave DFT its first guess, and found no other low minimum by pushing the atoms around this vacancy. Further sites were relaxed only with that potential, which puts Al1 and Al2 higher, though it can misrank them.", "The remaining notes are on the crystal's structure and ground state.", "The crystal's relaxation began in space group P6_3mc with 18 atoms in the primitive cell, and ended within 0.03 Å of the higher symmetry of space group P6_3/mmc."]}, "run_times": {"this_property": ["The learned potential PET-OMat, relaxations of a supercell with a vacancy (125 atoms, 3 defect positions): 60 s on 16 vCPUs (AMD EPYC).", "r²SCAN relaxation in a fixed cell, 3 runs (9 k-points): from 52 s (126 atoms, 6 steps) to 1.8 min (125 atoms, spin-polarised, 6 steps) on 16 vCPUs (AMD EPYC), summing to 3.8 min.", "r²SCAN single point, 4 runs (125 atoms, spin-polarised): from 68 s (9 k-points) to 1.8 min (12 k-points) on 16 vCPUs (AMD EPYC), summing to 5.4 min.", "r²SCAN single point, 2 runs (18 atoms): 16 s (63 k-points) and 21 s (84 k-points) on 4 vCPUs (AMD EPYC).", "Together these used 2.8 vCPU-hours.", "Its runs, timed or not, include those on the perfect crystal, but not any shared ones behind its element's energy."]}}